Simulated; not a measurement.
{"formula": "Sr4LaMn5O15", "space_group": "C2/m", "property": "band gap", "method": {"name": "HSE06, without phonons or spin–orbit coupling", "program": "dft", "known_error": "In our tests on 44 magnetic insulators of 3d metals, HSE06 missed the measured gap, mostly an edge of absorption, by 0.7 eV on average, and was usually too wide."}, "notes": ["HSE06 can hold up moments and open a false gap in a compound that is really a metal, as many with one d electron or a mixed valence are.", "The remaining notes are on the crystal's structure and ground state.", "r²SCAN+U can choose the wrong magnetic order, or give one to a crystal that really has none."], "caution": "The crystal's structure or ground state is in some doubt; see the notes after the results.", "values": {"band_gap_eV": 0.79, "gap_type": null, "least_direct_gap_eV": null, "sizes_of_the_largest_moments_within_atomic_spheres_μB": {"Mn": 2.91}}, "structure": {"cell": {"a": 16.126, "b": 5.431, "c": 6.623, "beta": 105.18}, "sites": [["Sr", "4i", 0.2006, 0, 0.7996], ["Sr", "4i", 0.3996, 0, 0.5979], ["La", "2a", 0, 0, 0], ["Mn", "2c", 0, 0, 0.5], ["Mn", "4i", 0.201, 0, 0.3023], ["Mn", "4i", 0.399, 0, 0.0995], ["O", "2b", 0, 0.5, 0], ["O", "4f", 0.25, 0.25, 0.5], ["O", "4i", 0.0983, 0, 0.3947], ["O", "4i", 0.2998, 0, 0.1975], ["O", "8j", 0.0486, 0.2456, 0.7025], ["O", "8j", 0.1461, 0.249, 0.0954]], "relaxed_in": "r²SCAN+U (U = 1.7 eV on Mn)", "starting_structure": "a calculated one from the Alexandria database"}, "ground_state": {"method": "r²SCAN+U", "program": "dft", "energy_above_hull_meV_per_atom": 13, "band_gap_eV": 0.28, "magnetic_order": "antiferromagnetic"}, "notes_on_the_results": {"notes": ["Whether the gap is direct is left open, since the calculated cell, of 50 atoms, is nearly 10 copies of a smaller one, whose bands it folds together.", "The remaining notes are on the crystal's structure and ground state.", "In its magnetic order, a distortion strains the crystal by up to 1.2% and shifts atoms by up to 0.03 Å, which is averaged out in the structure that is given."]}, "run_times": {"this_property": ["HSE06 single point with band energies, 4 runs (50 atoms, 18 k-points, spin-polarised): from 97 s (bands at 8 k-points) to 2.2 min (bands at 15 k-points) on 32 vCPUs (AMD EPYC), summing to 7.5 min.", "PBEsol+U single point (50 atoms, 6 k-points, spin-polarised): 20 s on 4 vCPUs (AMD EPYC).", "HSE06 single point (50 atoms, 18 k-points, spin-polarised): 57 s on 32 vCPUs (AMD EPYC).", "Together these used 4.5 vCPU-hours."]}}